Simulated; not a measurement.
{"material": "anatase TiO₂ with 2 Y for Ti and 2 interstitial H in 8 formula units, in the lowest arrangement found, stress-free", "wanted": "its permittivity, soft modes and gap, as a capacitor's dielectric", "series": ["anatase TiO₂ with 2 M for Ti and 2 interstitial H in 8 formula units, in the lowest arrangement found, stress-free: M changes", "anatase TiO₂ with 2 Y for Ti in 8 formula units, made neutral, in the lowest arrangement found, stress-free: what makes it neutral changes", "anatase TiO₂ with n times 1 Y for Ti and 1 interstitial H, in the lowest arrangement found, stress-free: the share changes"], "method": "Plane-wave PAW DFT in VASP 6.6.1 (a patched build, r10), at 0 K and without spin, in a neutral periodic cell, Ti₆Y₂H₂O₁₆. It has a cutoff of 600 eV, mostly the GW potentials, a correction for Pulay stress, and 8 k-points, moved a quarter of a step off Γ. The learned potential PET-MAD relaxed all 266 distinct arrangements of the added and missing atoms. It then searched for distortions from 222 shaken starts, and PBEsol relaxed its lowest 6 minima and went on from the lowest. The arrangements had two searches, of which the second and longer favoured symmetric ones, and replaced the first only if PBEsol put it 3 meV per formula unit lower. Each functional relaxed the atoms and the lattice itself, and went on downhill wherever a vibration at Γ was unstable, alone or with a strain, whose stiffness was taken from the learned potential. So only distortions with this cell's period were tried. Force constants are by central differences: along all 75 directions in PBEsol, and along the soft and polar ones (24 in r²SCAN+rVV10 and 23 in the LDA) in the others, with PBEsol's between the rest. Optical permittivities and Born charges are by perturbation theory, which VASP doesn't have for meta-GGAs. So each permittivity that is labelled r²SCAN+rVV10 has that functional's structure and forces, but PBEsol's optical part and Born charges on that structure. For fields of 1 MV/cm, the atoms are relaxed at fixed strain under the field's forces on their zero-field Born charges, with the symmetry that the field leaves. Gaps are on a finer mesh through Γ. A hybrid's is for the r²SCAN+rVV10 structure, as PBEsol's gap there plus the hybrid's change from it on a coarse mesh. The dielectric-dependent hybrid is PBE0 with its share of exact exchange set to 1 over PBEsol's mean optical permittivity there.", "definitions": "Permittivities are relative and at fixed strain, for one domain with classical ions at 0 K, and have no part from moving walls, hopping defects or carriers. a, b and c are the conventional axes of the ideal anatase structure, as this cell deforms them. Where it shears them, values along a, b and c are along the three perpendicular directions that lie nearest to them. A mean is a third of the trace. A numerical range is for every force constant being 0.1 eV/Å² stiffer or softer, and a permittivity is given as over a value where a direction that carries a dipole is too flat to resolve. The permittivity between two fields is the change in electric displacement over the change in field, each applied to the relaxed cell. An axis's soft mode is the lowest transverse vibration that gives at least a tenth of the ions' permittivity along it, or else the one that gives most. Where several give about a tenth, a slight change in the forces can change which that is. A negative frequency is an imaginary one. A polar distortion is one that allows a polarisation which the ions on their ideal sites wouldn't, and may be only a dopant's off-centring. Shifts are from the nearest ideal sites, less the anions' mean shift. Their polarisation has no part from the electrons, and includes that of the atoms that move around a dopant or vacancy, which isn't ferroelectricity. Space groups hold within 0.012 Å, and coordinations are Hoppe's effective ones. A cell's framework is the bonds of the cations on Ti's sites, up to 1.3 times each one's mean length. The cell counts as its phase while it keeps most of the ideal framework's bonds, gains few others, and keeps roughly its shape, so it may be tilted, distorted, or rebuilt around a dopant.", "known_errors": ["Against measurements, where the first method is judged by marks that were set beforehand. In these checks alone, a cell with any polar distortion counts as having a 1/ε of 0, since none of the measured crystals is ferroelectric.", "1/ε of rutile, anatase, SnO₂ and GeO₂ at room temperature, in r²SCAN+rVV10, PBEsol and the LDA: 7 values are off by a mean 27%, 31% and 21%, or with signs −23%, −31% and −19% (mark 20%). That misses.", "1/ε of rutile, titanates and BaZrO₃ under 50 K, in r²SCAN+rVV10, PBEsol and the LDA: 6 values are off by a mean 32%, 49% and 31%, or with signs −27%, −49% and −2.7% (mark 20%). That misses.", "1/ε between undoped oxides or their axes, in r²SCAN+rVV10, PBEsol and the LDA: 20 changes are off by 23%, 24% and 26% of their mean size (mark 50%); the sign is right in 20, 20 and 20 of 20 (mark 80%). That passes. Scored again afterwards, with each polar cell's own permittivity: 20 changes are off by 24%, 26% and 26% of their mean size; the sign is right in 20, 19 and 20 of 20.", "1/ε with doping or alloying, in rutile, perovskites and MgO, where Al in rutile has only a sign, in r²SCAN+rVV10, PBEsol and the LDA: 7 changes are off by 132%, 122% and 136% of their mean size (mark 50%); the sign is right in 8, 5 and 7 of 10 (mark 80%). That misses. Scored again afterwards, with each polar cell's own permittivity: 7 changes are off by 62%, 72% and 63% of their mean size; the sign is right in 8, 6 and 7 of 10.", "SrTiO₃'s permittivity between ±1 MV/cm at room temperature, from a fit that is probably extrapolated, and which of two directions in rutile a field lowers more, in r²SCAN+rVV10, PBEsol and the LDA: 1 value is off by 39%, 54% and 17%, or with signs 39%, 54% and 17% (mark 30%); the sign is right in 1, 1 and 1 of 1 (mark 100%). That misses.", "Undoped oxides' soft modes at room temperature, in r²SCAN+rVV10, PBEsol and the LDA: 11 values are off by a mean 17%, 27% and 15%, or with signs −14%, −27% and −9% (mark 15%). That misses.", "Undoped oxides' lattice constants at room temperature, in r²SCAN+rVV10, PBEsol and the LDA: 12 values are off by a mean 0.2%, 0.3% and 1.2%, or with signs −0.2%, −0.3% and −1.2% (mark 0.5%). That passes.", "Undoped oxides' optical permittivity, which for the first method is PBEsol's on its structure, in r²SCAN+rVV10, PBEsol and the LDA: 7 values are off by a mean 15%, 16% and 15%, or with signs 15%, 16% and 15% (mark 10%). That misses.", "Undoped oxides' gaps, mostly optical ones, in HSE06, the dielectric-dependent hybrid, r²SCAN+rVV10, PBEsol and the LDA: 18 values are off by a mean 8%, 6%, 29%, 42% and 40%, or with signs −2.6%, 3.0%, −29%, −42% and −40% (mark 10%); 11 changes are off by 38%, 20%, 38%, 48% and 43% of their mean size (mark 50%); the sign is right in 10, 11, 10, 9 and 10 of 11 (mark 80%). That passes.", "A ferroelectric cell's permittivity is that of one frozen domain. So a dopant or strain that makes it more polar can lower it here, and yet raise it at room temperature, by bringing the Curie point nearer. No such permittivity has a check against measurements.", "A finer k-mesh moved a soft mode's force constant by up to 0.1 eV/Å² in rutile, anatase and SrTiO₃, which is about 3% of a permittivity of 100, and 30% of one of 1,000. Equivalent axes can differ by as much. Four cases were repeated whole on finer meshes, which moved their gaps by under 1%.", "In the first 63 repeats in Quantum ESPRESSO, with other potentials, PBEsol's 1/ε differed by a median 3%. Soft crystals differed more: KTaO₃'s permittivity was about 330 here and 2,500 there, and BaO's 109 and 75.", "A doped cell is one arrangement, and not an average over them. So the arrangement, and the cell's shape, can decide the sign of a change, and of a trend with the share.", "The learned potential slightly favours polar forms. Of the first 135 cells that were searched again from another seed, two ended lower, by 1 and 4 meV per formula unit. "], "doubts": ["Some of these results are doubtful; see the notes after them."], "static_permittivity_along_a_b_c": {"r²SCAN+rVV10": [55.7, 24.7, 30.2], "PBEsol": [53.6, 37.7, 39.2], "LDA": [42.1, 32.6, 33.6]}, "mean_static_permittivity": {"r²SCAN+rVV10": 36.9, "PBEsol": 43.5, "LDA": 36.1}, "principal_static_permittivities": {"r²SCAN+rVV10": [24.0, 30.9, 55.8], "PBEsol": [31.6, 45.3, 53.7], "LDA": [32.4, 33.6, 42.3]}, "optical_permittivity_along_a_b_c": {"PBEsol on the r²SCAN+rVV10 structure": [5.98, 5.21, 5.45], "PBEsol": [6.03, 5.22, 5.52], "LDA": [6.13, 5.28, 5.59]}, "along a (the most polarisable axis in PBEsol)": {"static_permittivity's_numerical_range": {"r²SCAN+rVV10": [52.4, 60.7], "PBEsol": [50.8, 57.9], "LDA": [41.0, 43.5]}, "permittivity_between_fields_of_±1_MV_per_cm": {"r²SCAN+rVV10": 56.1, "PBEsol": 53.5, "LDA": 42.0}, "polarisation_gained_in_each_field_uC_per_cm2": {"r²SCAN+rVV10": [4.76, 4.99], "PBEsol": [4.63, 4.67], "LDA": [3.63, 3.62]}, "energy_stored_in_each_field_J_per_cm3": {"r²SCAN+rVV10": [2.36, 2.51], "PBEsol": [2.31, 2.33], "LDA": [1.81, 1.8]}}, "soft_mode_along_a_b_c_per_cm": {"r²SCAN+rVV10": [77, 42, 238], "PBEsol": [77, 92, 227], "LDA": [116, 37, 224]}, "its_share_of_the_ions'_permittivity": {"r²SCAN+rVV10": [0.19, 0.17, 0.18], "PBEsol": [0.14, 0.14, 0.18], "LDA": [0.17, 0.22, 0.12]}, "the_cell's_lowest_and_highest_optical_vibration_per_cm": {"PBEsol": [44, 2821]}, "gap_eV": {"r²SCAN+rVV10": 2.97, "PBEsol": 2.46, "LDA": 2.34, "HSE06": 4.2, "dielectric-dependent hybrid": 4.27}, "dielectric-dependent_hybrid's_share_of_exact_exchange": 0.18, "space_group": {"r²SCAN+rVV10": "P1, whose arrangement is itself polar", "PBEsol": "P1, whose arrangement is itself polar", "LDA": "P1, whose arrangement is itself polar"}, "a_b_c_A": {"r²SCAN+rVV10": [3.597, 3.805, 10.919], "PBEsol": [3.587, 3.803, 10.891], "LDA": [3.557, 3.764, 10.791]}, "angles_deg": {"r²SCAN+rVV10": [87.6, 99.4, 90.2], "PBEsol": [87.8, 99.4, 90.2], "LDA": [87.6, 99.4, 90.2]}, "volume_per_formula_unit_A3": {"r²SCAN+rVV10": 36.84, "PBEsol": 36.62, "LDA": 35.61}, "mean_polar_shift_of_Ti_along_a_b_c_A": {"r²SCAN+rVV10": [0.024, -0.034, -0.049], "PBEsol": [0.017, -0.023, -0.051], "LDA": [0.013, -0.015, -0.052]}, "polarisation_of_the_ions'_shifts_by_formal_charges_uC_per_cm2": {"r²SCAN+rVV10": 11.5, "PBEsol": 12.9, "LDA": 13.7}, "what_explains_them_in_r²SCAN+rVV10": {"by_element": {"Ti": {"mean_bond_A": 1.911, "shortest_bond_A": 1.834, "coordination": 5.1, "largest_shift_A": 0.75, "mean_PBEsol_born_charge_along_a_b_c_e": [6.53, 5.14, 5.58]}, "Y": {"mean_bond_A": 2.312, "shortest_bond_A": 2.204, "coordination": 6.6, "largest_shift_A": 0.69, "mean_PBEsol_born_charge_along_a_b_c_e": [3.98, 4.18, 3.86]}, "O": {"largest_shift_A": 1.08, "mean_PBEsol_born_charge_along_a_b_c_e": [-3.04, -2.53, -2.7]}, "H": {"mean_bond_A": 1.04, "shortest_bond_A": 0.993, "coordination": 1.1, "largest_shift_A": 1.45, "mean_PBEsol_born_charge_along_a_b_c_e": [0.78, 0.67, 1.01]}}, "framework's_bonds": {"ideal": 48, "lost": 2, "new": 4}, "valence_edge": {"over_the_mean_potential_at_the_oxygen_cores_eV": 122.35, "elements'_shares": {"O": 0.96}}, "conduction_edge": {"over_the_mean_potential_at_the_oxygen_cores_eV": 125.32, "elements'_shares": {"Ti": 0.96}}}, "changes": {"from": "anatase TiO₂, stress-free", "1000 over the mean static permittivity": {"r²SCAN+rVV10": 6.1, "PBEsol": 3.7, "LDA": 5.3, "methods_agree_on_the_sign": "yes"}, "the permittivity between fields of ±1 MV/cm along the most polarisable axis": {"r²SCAN+rVV10": -1.2, "PBEsol": -9.1, "LDA": -11.1, "methods_agree_on_the_sign": "too close to tell"}, "the gap, in eV": {"r²SCAN+rVV10": 0.42, "PBEsol": 0.32, "LDA": 0.23, "HSE06": 0.51, "dielectric-dependent hybrid": 0.77, "methods_agree_on_the_sign": "yes"}}, "r²SCAN+rVV10_structure": {"cell_A": [[3.581, 3.802, -0.239], [3.585, -3.806, -0.405], [0.809, -0.21, -10.887]], "fractional_positions": {"Ti": "0.1118 0.5885 0.4748; 0.9639 0.9763 0.9973; 0.2728 0.7857 0.7624; 0.7953 0.2657 0.7608; 0.6522 0.6489 0.2868; 0.4625 0.4719 0.0030", "Y": "0.6077 0.0775 0.4976; 0.1525 0.1513 0.2607", "O": "0.8615 0.3844 0.3402; 0.9646 0.5781 0.7754; 0.0760 0.0712 0.8027; 0.4080 0.8664 0.3425; 0.2095 0.2002 0.0498; 0.3507 0.3679 0.4175; 0.5717 0.0057 0.7109; 0.8644 0.8749 0.1698; 0.2744 0.7641 0.5849; 0.2713 0.7426 0.9481; 0.4540 0.4500 0.7970; 0.8896 0.3566 0.5841; 0.7785 0.6712 0.9689; 0.8892 0.8380 0.4117; 0.7146 0.1921 0.9494; 0.4697 0.4883 0.1720", "H": "0.3166 0.3118 0.7963; 0.8672 0.6207 0.8853"}}, "notes_on_the_results": {"doubts": ["From some starts the learned potential relaxed the anatase cell into another structure, which it put about 14 meV per formula unit lower, so that cell is probably only metastable.", "The anatase cell is partly rebuilt, since its framework has 4 bonds that the ideal phase lacks."]}, "run_times": ["a search with the learned potential PET-MAD (26 atoms): 241 s on 16 vCPUs (Intel Xeon).", "a search with the learned potential PET-MAD (26 atoms): 404 s on 32 vCPUs (AMD EPYC).", "PBEsol relaxation in VASP, 7 runs (26 atoms): 221 to 521 s each on 16 vCPUs (AMD EPYC).", "PBEsol forces on displaced atoms in VASP, 7 runs (26 atoms): 792 to 1,310 s each on 16 vCPUs (AMD EPYC, Intel Xeon).", "r²SCAN+rVV10 relaxation in VASP (26 atoms): 1,024 s on 16 vCPUs (AMD EPYC).", "PBEsol permittivity and Born charges by perturbation theory in VASP, 2 runs (26 atoms): 572 to 783 s each on 16 vCPUs (AMD EPYC).", "r²SCAN+rVV10 forces on displaced atoms in VASP, 8 runs (26 atoms): 454 to 1,016 s each on 16 vCPUs (AMD EPYC, Intel Xeon).", "r²SCAN+rVV10 relaxation under constant forces in VASP, 2 runs (26 atoms): 854 to 1,063 s each on 16 vCPUs (AMD EPYC).", "r²SCAN+rVV10 levels on a fine mesh in VASP (26 atoms): 547 s on 16 vCPUs (AMD EPYC).", "PBEsol relaxation under constant forces in VASP, 2 runs (26 atoms): 209 to 298 s each on 16 vCPUs (AMD EPYC, Intel Xeon).", "PBEsol levels on a fine mesh in VASP, 2 runs (26 atoms): 339 to 340 s each on 16 vCPUs (AMD EPYC).", "LDA relaxation in VASP (26 atoms): 452 s on 16 vCPUs (AMD EPYC).", "LDA forces on displaced atoms in VASP, 3 runs (26 atoms): 488 to 673 s each on 16 vCPUs (AMD EPYC, Intel Xeon).", "LDA permittivity and Born charges by perturbation theory in VASP (26 atoms): 743 s on 16 vCPUs (AMD EPYC).", "LDA relaxation under constant forces in VASP, 2 runs (26 atoms): 114 to 149 s each on 16 vCPUs (AMD EPYC, Intel Xeon).", "LDA levels on a fine mesh in VASP (26 atoms): 305 s on 16 vCPUs (AMD EPYC).", "HSE06 single point in VASP (26 atoms): 868 s on 32 vCPUs (AMD EPYC).", "dielectric-dependent hybrid single point in VASP (26 atoms): 579 s on 32 vCPUs (Intel Xeon).", "a relaxation with the learned potential PET-MAD (26 atoms): 93 s on 8 vCPUs (Intel Xeon)."]}